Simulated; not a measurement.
{"property": "hyperfine couplings of a paramagnetic defect, as ESR and ENDOR would see them", "host": "monoclinic HfO₂", "formula": "HfO2", "defect": "F on a site of O next to an interstitial H", "symbol": "F_O–H_i", "charge": 1, "spin_S": "1/2", "lies_on": "site 2 of O's 2 kinds (3 Hf at a mean 2.08 Å in the crystal)", "method": "Every coupling is calculated by DFT, and not measured, in the plane-wave PAW program VASP 6.6.1 (a patched build), with the tensors as in Szász, Hornos, Marsman and Gali (Phys. Rev. B 88, 075202). Each is under its method's name: the screened hybrid HSE06; DD-PBE0, an unscreened hybrid with a share of 1/ε∞ = 0.22 of exact exchange (with ε∞ from r²SCAN in our DFT code); the meta-GGA r²SCAN; or the GGA PBEsol. With less exact exchange a trapped carrier tends to spread further. The cell has 144 sites, on r²SCAN's lattice from our DFT code, with the Γ point alone, a cutoff of 400 eV and the PAW files F, H, Hf_sv and O. The starting structure and the spin came from an earlier search over sites, shapes and spins, in r²SCAN and HSE06 in our DFT code. HSE06 relaxed it at that spin, aiming at forces under 0.05 eV/Å. Each method was then made self-consistent at that one structure and spin, from HSE06's orbitals. The contact term includes VASP's perturbative term for the core's polarisation at F and O, which VASP finds with a GGA's potential in every method. It leaves out the frozen core's polarisation at Hf. No quadrupole coupling is given for Hf, as the field gradient there depends too much on the PAW file or on spin–orbit coupling. The calculation is scalar-relativistic, with no spin–orbit coupling, and so has no g shift and no orbital term. It has no vibrations either. Nuclear spins, moments and abundances are from EasySpin's table, after Stone (IAEA INDC(NDS)-0658 and 0650).", "lab_check": "Couplings of a host's own d metal, or of a guest like it, with spin in its d shell are hardly checked, and may be as poor as those of other transition metals. For transition-metal guests' own nuclei, the method missed its check against 28 measured couplings: HSE06's median error in a coupling's size was 39%, with 8 within 30%. DD-PBE0's was 39%, r²SCAN's 51% and PBEsol's 48%. Even the 16 d³ and d⁵ ions of V to Fe, which have little orbital moment, were all too small in size in HSE06, by 30 to 57%. The 5 d⁷ and d⁸ ions of Co, Ni and Cu, whose orbital term is left out, were all too large, by 15 to 216%. For nuclei other than transition-metal guests' own, the method passed its check against 73 measured couplings of 45 centres: HSE06's median error in a coupling's size was 7%, with 65 within 30%. DD-PBE0's was 7%, r²SCAN's 10% and PBEsol's 19%. HSE06's median error in 16 measured quadrupole couplings' sizes was 8%, and 58 of 71 centres had the point group of their source's model. Signs weren't checked, and many of the measured values were read from abstracts or from others' tables. Another 8 measured centres have no finished calculation.", "known_error": "In tests in HSE06 on a few centres, the largest coupling of the atom with the most spin changed by up to 7% in a cell twice as large (5 centres, in SiC, AlN, Si₃N₄ and HfO₂), by up to 3% with a higher cutoff and finer grids (9 centres), and by under 1% when relaxed further (10). In the first two of those tests, weaker couplings changed by up to 11% and 6%. All of those were at the Γ point. For five more centres in smaller cells of InGaZnO₄, In₂O₃ and ZnO, three of them at a mean-value point, the higher cutoff and finer grids changed none by over 4%. In narrower gaps the spin reaches further, and the errors are larger: for Se⁺ in Si, in PBEsol, 512 sites on a mesh changed the nearest Si's coupling by about 20%, and a weaker one by over a factor of two. Each PAW file was tested on a few small radicals or free ions, against all-electron X2C in PySCF in the same functional, with the coupling's operator by our own code. Each isotope below has VASP's error in a for the worst test with s-like spin, and for the worst with pure p or d spin, whose a comes from polarisation alone, where there was such a test. Those errors are percentages of the all-electron HSE06 value, and a positive one lies on the side away from zero. With p or d spin, much of r²SCAN's and PBEsol's difference from HSE06 in a is this error in the core's treatment, so b and the atoms' spins compare the functionals more fairly. The field gradients weren't tested in that way. Quadrupole couplings of B, Zn, Ga, Ge and In may be somewhat off. Searching 61 defects again, with three times the random moves, found a lower state at 7 of their 183 stable charges (4%).", "definitions": "Couplings are for H = S·A·I, with the state's whole spin S, and include the sign of the isotope's magnetic moment. The isotropic part a is the contact term. The axial part b is half of the dipolar principal value of largest size, so an axial tensor has a + 2b along its axis and a − b across it. At g = 2, 28.0 MHz splits a line by 1 mT. Vzz is the electric field gradient's principal value of largest size, and η is |Vxx − Vyy|/|Vzz|. In the methods other than HSE06, b and Vzz are from the principal values whose axes lie nearest to HSE06's. An atom's spin is the net spin, in electrons, of all the space that is nearer to it than to any other atom, so a vacancy's is shared among its neighbours. The parts by angular momentum are those within its PAW sphere, which misses much of a diffuse orbital and can take in some of a neighbour's. Places are in Å from the defect's middle. They and the axes are in the Cartesian frame of the primitive cell below. A small v is a vacancy.", "notes": ["In the search this charge was never the lowest, at any Fermi level in the gap, so it would be seen only out of equilibrium, as after light or irradiation.", "Spin lies in the d shell of Hf. Except in high-spin d⁵ and octahedral d³, the missing orbital term can change its couplings by up to a factor of three, or even their sign."], "structure_in_HSE06": {"in_words": "One H lies between the sites, with 1 O at 0.98 Å. One F lies on a 3-fold site of O, with 3 Hf at 2.15 to 2.26 Å and 5 O at 2.47 to 2.77 Å. Those two atoms are 3.08 Å apart.", "atoms_as_element_x_y_z_spin": ["H -0.21 -0.42 -1.47 0.01", "F 0.21 0.42 1.47 0.00", "O 0.11 -1.18 -2.00 0.01", "O 0.62 1.14 -1.03 0.05", "Hf -1.58 -0.76 1.20 0.00", "Hf 1.52 2.00 0.69 0.00", "Hf 1.04 -0.30 3.44 0.00", "Hf 2.07 -0.12 -1.91 0.30", "O -1.64 0.86 -2.83 0.00", "O 2.47 0.87 2.36 0.00", "O -0.70 -1.33 3.05 0.00", "O -2.10 0.74 -0.21 0.00", "O -0.29 -2.15 0.47 0.00", "Hf -0.58 -0.65 -4.08 0.01", "Hf -1.07 -2.92 -1.39 0.00", "O -0.14 1.24 4.06 0.00", "O -0.26 2.96 0.50 0.00", "O 1.17 0.40 -3.74 0.02", "O -2.08 -1.82 -3.04 0.00", "Hf -1.01 2.34 -1.40 0.01", "O -2.52 0.83 2.40 0.00", "O -2.61 -1.75 -0.44 0.00", "O 2.07 -1.79 2.17 0.00"]}, "spin_on_all_atoms_by_element": {"HSE06": {"F": 0.0, "H": 0.01, "Hf": 0.63, "O": 0.36}, "DD-PBE0": {"F": 0.0, "H": 0.01, "Hf": 0.63, "O": 0.36}, "r²SCAN": {"F": 0.0, "H": 0.01, "Hf": 0.63, "O": 0.36}, "PBEsol": {"F": 0.0, "H": 0.01, "Hf": 0.62, "O": 0.36}}, "isotopes": {"¹H": {"I": "1/2", "γ/2π_MHz/T": 42.577, "natural_abundance_percent": 99.9885, "tests_on_radicals": {"with s-like spin": {"all_electron_a_in_HSE06_MHz": 1440, "VASP's_error_percent": {"HSE06": 0, "r²SCAN": 1, "PBEsol": 0}}}}, "¹⁹F": {"I": "1/2", "γ/2π_MHz/T": 40.078, "natural_abundance_percent": 100.0, "tests_on_radicals": {"with s-like spin": {"all_electron_a_in_HSE06_MHz": 999, "VASP's_error_percent": {"HSE06": -1, "r²SCAN": 7, "PBEsol": 0}}, "with pure p spin": {"all_electron_a_in_HSE06_MHz": 153, "VASP's_error_percent": {"HSE06": 32, "r²SCAN": 205, "PBEsol": 59}}, "VASP's_error_in_b_in_HSE06_percent": 1}}, "¹⁷⁷Hf": {"I": "7/2", "γ/2π_MHz/T": 1.728, "Q_barn": 3.37, "natural_abundance_percent": 18.6, "tests_on_radicals": {"with pure d spin": "none", "with s-like spin": {"all_electron_a_in_HSE06_MHz": 511, "VASP's_error_percent": {"HSE06": 10, "r²SCAN": 10, "PBEsol": 12}}, "VASP's_error_in_b_in_HSE06_percent": -7}}, "¹⁷O": {"I": "5/2", "γ/2π_MHz/T": -5.774, "Q_barn": -0.0256, "natural_abundance_percent": 0.038, "tests_on_radicals": {"with s-like spin": {"all_electron_a_in_HSE06_MHz": -275, "VASP's_error_percent": {"HSE06": 3, "r²SCAN": 15, "PBEsol": 6}}, "with pure p spin": {"all_electron_a_in_HSE06_MHz": -58.8, "VASP's_error_percent": {"HSE06": 5, "r²SCAN": 69, "PBEsol": 19}}, "VASP's_error_in_b_in_HSE06_percent": 2}}}, "about_the_shells": "No symmetry was imposed on the runs. The approximate point group has those of the crystal's operations that keep the nearby atoms within 0.07 Å (0.2 Å in a flexible network, if its bonds match), and the main spins and their couplings within 15%, in HSE06 or on a mesh if one was run. Spins and tensors are averaged over it, since the supercell and its k-point often have less symmetry than the defect. Where they split like nuclei by more than that, the group found is too low. A shell is the nuclei of one element that lie about as far from the defect's middle and whose principal values match within about 5% of the largest, by symmetry or by chance. Its values are their mean, and its place, neighbours and axis are those of one of them. Only the defect's own atoms, those with the most spin and the most strongly coupled are given, and none that lies nearly as close to the defect's image in the next cell. The values are for one frozen structure, whose spin can be gathered on fewer atoms than ESR finds. A real centre that hops or tunnels between like distortions shows their average, and one on another of the host's sites may differ.", "approximate_point_group": "C1", "shells": [{"nucleus": "¹H", "count": 1, "role": "the defect's own", "place_Å": "-0.21 -0.42 -1.47", "from_the_nearest_atom_with_the_most_spin_Å": 2.34, "neighbours": "1 O at 0.98 Å and 1 Hf at 2.34 Å", "spin_on_each_atom": {"HSE06": 0.011, "DD-PBE0": 0.011, "r²SCAN": 0.01, "PBEsol": 0.011}, "spin_in_its_sphere_in_HSE06": {"s": 0.001}, "isotropic_a_MHz": {"HSE06": 6.11, "DD-PBE0": 6.18, "r²SCAN": 6.54, "PBEsol": 6.04}, "axial_b_MHz": {"HSE06": 2.12, "DD-PBE0": 2.08, "r²SCAN": 1.92, "PBEsol": 1.71}, "principal_values_in_HSE06_MHz": [10.3, 4.52, 3.46], "axis_of_b_in_HSE06": "0.95 0.24 -0.19"}, {"nucleus": "¹⁹F", "count": 1, "role": "the defect's own", "place_Å": "0.21 0.42 1.47", "from_the_nearest_atom_with_the_most_spin_Å": 3.9, "neighbours": "3 Hf at 2.15 to 2.26 Å and 1 O at 2.47 Å", "spin_on_each_atom": {"HSE06": 0.001, "DD-PBE0": 0.001, "r²SCAN": 0.001, "PBEsol": 0.001}, "isotropic_a_MHz": {"HSE06": -0.34, "DD-PBE0": -0.32, "r²SCAN": -0.02, "PBEsol": -0.49}, "core's_part_of_a_in_HSE06_MHz": -0.02, "axial_b_MHz": {"HSE06": 0.69, "DD-PBE0": 0.69, "r²SCAN": 0.74, "PBEsol": 0.62}, "principal_values_in_HSE06_MHz": [-1.32, 1.03, -0.73], "axis_of_b_in_HSE06": "-0.26 -0.22 0.94"}, {"nucleus": "¹⁷⁷Hf", "count": 1, "place_Å": "4.09 2.33 -1.46", "from_the_nearest_atom_with_the_most_spin_Å": 3.2, "neighbours": "7 O at 2.06 to 2.25 Å", "spin_on_each_atom": {"HSE06": 0.156, "DD-PBE0": 0.155, "r²SCAN": 0.149, "PBEsol": 0.135}, "spin_in_its_sphere_in_HSE06": {"s": 0.001, "p": 0.002, "d": 0.129}, "isotropic_a_MHz": {"HSE06": -18.6, "DD-PBE0": -17.6, "r²SCAN": -24.9, "PBEsol": -10.3}, "axial_b_MHz": {"HSE06": 5.63, "DD-PBE0": 5.73, "r²SCAN": 4.86, "PBEsol": 5.19}, "principal_values_in_HSE06_MHz": [-25.3, -23.2, -7.39], "axis_of_b_in_HSE06": "0.98 0.20 0.06"}, {"nucleus": "¹⁷⁷Hf", "count": 1, "role": "the one with the most spin in HSE06", "place_Å": "2.07 -0.12 -1.91", "neighbours": "7 O at 2.10 to 2.23 Å and 1 H at 2.34 Å", "spin_on_each_atom": {"HSE06": 0.301, "DD-PBE0": 0.295, "r²SCAN": 0.278, "PBEsol": 0.234}, "spin_in_its_sphere_in_HSE06": {"s": 0.002, "p": 0.003, "d": 0.262}, "isotropic_a_MHz": {"HSE06": -11.0, "DD-PBE0": -8.41, "r²SCAN": -11.7}, "axial_b_MHz": {"HSE06": 7.39, "DD-PBE0": 7.51, "r²SCAN": 5.49, "PBEsol": 6.41}, "principal_values_in_HSE06_MHz": [-22.6, -14.1, 3.81], "axis_of_b_in_HSE06": "0.00 1.00 -0.07"}, {"nucleus": "¹⁷⁷Hf", "count": 1, "place_Å": "4.56 -0.70 -4.07", "from_the_nearest_atom_with_the_most_spin_Å": 3.34, "neighbours": "7 O at 2.05 to 2.24 Å", "spin_on_each_atom": {"HSE06": 0.03, "DD-PBE0": 0.03, "r²SCAN": 0.033, "PBEsol": 0.038}, "spin_in_its_sphere_in_HSE06": {"s": 0.001, "d": 0.029}, "isotropic_a_MHz": {"HSE06": 18.6, "DD-PBE0": 18.9, "r²SCAN": 14.0, "PBEsol": 16.7}, "axial_b_MHz": {"HSE06": -0.85, "DD-PBE0": -0.88, "r²SCAN": -0.85, "PBEsol": -1.04}, "principal_values_in_HSE06_MHz": [19.6, 19.4, 16.9], "axis_of_b_in_HSE06": "-0.28 -0.59 0.75"}, {"nucleus": "¹⁷O", "count": 1, "place_Å": "3.66 0.85 -2.94", "from_the_nearest_atom_with_the_most_spin_Å": 2.13, "neighbours": "4 Hf at 2.12 to 2.29 Å", "spin_on_each_atom": {"HSE06": 0.087, "DD-PBE0": 0.087, "r²SCAN": 0.083, "PBEsol": 0.075}, "spin_in_its_sphere_in_HSE06": {"p": 0.021}, "isotropic_a_MHz": {"HSE06": -3.02, "DD-PBE0": -2.95, "r²SCAN": -8.29, "PBEsol": -0.43}, "core's_part_of_a_in_HSE06_MHz": 4.03, "axial_b_MHz": {"HSE06": -7.05, "DD-PBE0": -7.04, "r²SCAN": -6.85, "PBEsol": -5.99}, "principal_values_in_HSE06_MHz": [-17.1, 4.79, 3.28], "axis_of_b_in_HSE06": "0.67 -0.67 -0.33", "quadrupole_coupling_eQVzz/h_MHz": {"HSE06": 0.39, "DD-PBE0": 0.39, "r²SCAN": 0.32, "PBEsol": 0.25}, "η_in_HSE06": 1.0}, {"nucleus": "¹⁷⁷Hf", "count": 1, "place_Å": "4.55 4.49 -4.04", "from_the_nearest_atom_with_the_most_spin_Å": 5.66, "neighbours": "7 O at 2.05 to 2.27 Å", "spin_on_each_atom": {"HSE06": 0.009, "DD-PBE0": 0.009, "r²SCAN": 0.011, "PBEsol": 0.013}, "spin_in_its_sphere_in_HSE06": {"d": 0.008}, "isotropic_a_MHz": {"HSE06": 16.2, "DD-PBE0": 16.6, "r²SCAN": 14.7, "PBEsol": 16.8}, "axial_b_MHz": {"HSE06": -0.4, "DD-PBE0": -0.41, "r²SCAN": -0.39, "PBEsol": -0.49}, "principal_values_in_HSE06_MHz": [16.8, 16.4, 15.4], "axis_of_b_in_HSE06": "0.57 0.03 0.82"}, {"nucleus": "¹⁷⁷Hf", "count": 1, "place_Å": "3.67 -0.69 1.19", "from_the_nearest_atom_with_the_most_spin_Å": 3.53, "neighbours": "7 O at 2.03 to 2.29 Å", "spin_on_each_atom": {"HSE06": 0.012, "DD-PBE0": 0.012, "r²SCAN": 0.015, "PBEsol": 0.018}, "spin_in_its_sphere_in_HSE06": {"d": 0.012}, "isotropic_a_MHz": {"HSE06": 14.5, "DD-PBE0": 14.5, "r²SCAN": 11.7, "PBEsol": 13.7}, "axial_b_MHz": {"HSE06": -0.41, "DD-PBE0": -0.41, "r²SCAN": -0.4, "PBEsol": -0.45}, "principal_values_in_HSE06_MHz": [14.9, 14.8, 13.6], "axis_of_b_in_HSE06": "0.43 0.75 0.51"}], "agreement_between_methods": {"about": "Each is against HSE06. The overlap is 1 − Σ|s − s′|/Σ(|s| + |s′|) over all atoms, and is 1 where their spins are the same. The counts and the mean are over the shells above that have a principal value of 5 MHz or more in HSE06, and the mean is of the changes' sizes, in the principal value whose axis lies nearest to that of HSE06's largest. DD-PBE0 has nearly HSE06's share of exact exchange in this host, so their agreement is little test.", "DD-PBE0": {"overlap_of_the_atoms'_spins": 0.99, "shells_with_the_same_sign_of_a": "7 of 7", "same_strongest_shell": true, "mean_change_in_the_largest_principal_value_percent": 3}, "r²SCAN": {"overlap_of_the_atoms'_spins": 0.95, "shells_with_the_same_sign_of_a": "7 of 7", "same_strongest_shell": true, "mean_change_in_the_largest_principal_value_percent": 15}, "PBEsol": {"overlap_of_the_atoms'_spins": 0.88, "shells_with_the_same_sign_of_a": "6 of 7", "same_strongest_shell": false, "mean_change_in_the_largest_principal_value_percent": 26}}, "host_crystal": {"space_group": "P2_1/c", "primitive_cell_Å": ["5.1136 0.0000 -0.0068", "0.0000 5.1816 0.0000", "-0.8647 0.0000 5.2237"], "supercell_matrix": [[-1, 2, -1], [1, 2, 1], [2, -1, -1]], "nearest_image_Å": 12.4}, "run_times": ["a rough start in PBEsol or PBEsol+U, an HSE06 relaxation, and the couplings in HSE06 and then in the three other methods, in VASP (145 atoms): 5,555 s on 16 vCPUs (Intel Xeon)."]}